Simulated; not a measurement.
{"subject": "A step of wet etching: the Ge–O bond of Ge(GeH₃)₂(OH)–OGeH₃, attacked in water by HCl, with 3 further water molecules", "context": "The cluster is a free molecule that stands for one site of germanium's native oxide, with no lattice to hold it. The etchant is met in hydrochloric acid and the SC-2 clean. Clusters and etchants are crossed systematically, so this needn't be a workable etch, and one step's rate isn't a film's etch rate.", "cluster_smiles": "[OH][Ge:1]([GeH3])([GeH3])[O:2][GeH3]", "etchant_smiles": "[ClH:3]", "numbered_atoms": "1 is the centre, 2 leaves it, and 3 or an atom like it attacks. Protons on N, O, S and halogens are free to move, so the names are of the starting forms.", "total_charge": 0, "method": {"search": "A learned potential (OrbMol-v2), with a correction for the solvent that we fitted to DFT, searched at random for the complexes, intermediates and saddles, with protons passing directly or by way of the other molecules. It kept only paths on which the named etchant breaks the named bond, though a water may bind the centre too, and which leave the cluster's other bonds whole. So an attack by another of the molecules, on another bond or on a capping group may be faster. Most of that search ran on a quicker network that we taught to copy the potential, which then refined the lowest. All structures are closed shells, so no path by way of radicals, or of the solid's own electrons and holes, was searched.", "structures_and_vibrations": "B3LYP-D4 in PySCF, in a C-PCM continuum of water with SMD's radii (but at least 2 Å for metals), then converged the lowest candidates, followed each saddle downhill to both its ends by relaxations in short steps, and gave the vibrations, by differences of its forces. Its basis is def2-SVP on H to F, and def2-TZVP on heavier atoms without the main groups' f functions, with diffuse functions on N, chalcogens and halogens. Every structure, vibration and energy here is from DFT or beyond. ", "energies": "Final energies are single points by PySCF, in the def2-TZVPD basis with density fitting, in SMD's continuum of water at 25 °C, with SMD18's radii for Br and I and at least 2 Å for each metal. Elements past Kr have def2's scalar-relativistic core potentials, and there is no other relativity, no spin–orbit coupling and no counterpoise correction. The second continuum is C-PCM, with 1.2 times the van der Waals radii (1.32 Å for H, and at least 2.4 Å for metals) and no surface tensions. The values in a vacuum are on the same structures. There most ions with two or more negative charges don't bind their last electrons, which only the basis holds in. CCSD(T) is a composite estimate of its basis limit in a vacuum, with ωB97M-V's solvation energy added: Hartree–Fock in quadruple zeta, MP2's correlation extrapolated from triple and quadruple zeta (both by PySCF), and Psi4's DLPNO-CCSD(T) less its local MP2 in triple zeta, with its normal cut-offs, but for a tight one on pairs and looser ones on triples. The bases are jun-cc-pV(n+d)Z for H, B to F and Al to Cl, cc-pwCVnZ for the d block, and aug-cc-pwCVnZ less its highest diffuse shell for the heavier p block, with core potentials from Cu on. The d block's outer cores and the heavier p block's d shells are correlated, and other cores are frozen. On 14 small reactions of ours, the local approximation was 0.014 eV (0.6% of their mean size) from canonical CCSD(T) on average, and at most 0.04 eV (3%), and bound every complex a little too weakly.", "charges_and_bond_orders": "Charges, Wiberg's bond orders (both in intrinsic atomic orbitals) and frontier levels are ωB97M-V's in SMD. Atoms are numbered by their lines in that point's own structure, and angles are in degrees.", "free_energies": "A free energy adds to each method's energy the zero-point and thermal terms of a rigid rotor and harmonic oscillator, with Grimme's free-rotor entropy for soft modes, at 1 mol/L. Each state is the lowest arrangement that was found for it, with no symmetry number or entropy of conformers, so values are for one bond. Changes of conformer and of hydrogen bonds, the moves of protons away from an intermediate's centre or within the reactants' and products' complexes, and a metal's uptake of water are all taken to be fast.", "barriers_and_rates": "The barrier is the largest rise in free energy along the path, from the separate reactants, their complex, or any intermediate that is reached before that rise's top. B3LYP-D4, with estimated thermal terms, judges which minima off the path are so reached. But where such a minimum seemed deep enough to raise the barrier, and its way in lay within about 30 kJ/mol of that top, ωB97M-V at 25 °C settles it for all methods. Every method's barrier is along the path that is lowest by ωB97M-V, which needn't be its own lowest. Rates are Eyring's, with no tunnelling or recrossing. The continuum is that of pure water at 25 °C at every temperature, which is a rough stand-in for a hot or concentrated bath, and its own entropy is counted in the energy. Bringing molecules together costs a gas's entropy here, so a barrier from the separate reactants probably grows too fast with temperature, by roughly 15 kJ/mol in 100 K, and these rates give no reliable activation energy."}, "known_errors": "These calculations missed their check against measurements, in every method. On 31 measured rates of molecules in water, ωB97M-V's barriers are 13 kJ/mol (17%) off on average, which is over a hundredfold in rate. It orders 49 of 53 clearly different pairs of molecules' rates rightly, but its differences are about as far off as the measured ones are large. Against 19 etch rates of Si, Ge and their compounds, each taken as one site's barrier, it's 27 kJ/mol (30%) off, and orders only 16 of 21 clear pairs rightly, so it doesn't predict selectivities. Its 22 activation energies are 30 kJ/mol (51%) too low on average. No molecule tested an oxidation, fluoride's attack on Si, or any bond of Si or Ge but Si–O, and nothing tested HfO₂, ZrO₂, a low-k film or any III–V compound but AlN. In our own tests, three new searches in place of the one, with an earlier and less thorough way of following them up, moved 102 barriers by 4 kJ/mol (6%) on average, 13 of them by over 10, and by at most 26. Converging and vibrating the structures again in a triple-zeta basis on every atom moved 21 smaller cases' barriers by 1.2 kJ/mol (1.4%) on average, and by at most 4. The forces leave out the grid's response. Adding it, on a finer grid, moved 34 structures' free energies by 0.3 kJ/mol on average (0.4% of a typical barrier), and by at most 3.", "separate_reactants": {"about": "The zero of every level is the cluster alone at 1 mol/L, and the etchant together with its waters at 1 mol/L, each in the continuum. That leaves out the coming together of Cl⁻ and H₃O⁺ from a dilute bath, whose free energy is +22 kJ/mol by ωB97M-V at 1 mol/L, from three waters round each.", "cluster": {"centre": "Ge2", "centre's_charge": 0.92, "centre's_neighbours": [{"atoms": "Ge2–O5", "group": "O(Ge), which leaves", "length_ang": 1.813, "bond_order": 0.76, "charge": -0.95, "hydrogen_bonds_accepted": 0}, {"atoms": "Ge2–O1", "group": "OH", "length_ang": 1.835, "bond_order": 0.73, "charge": -0.89, "hydrogen_bonds_accepted": 0, "angle_from_the_leaving_atom": 105}, {"atoms": "Ge2–Ge3", "group": "GeH₃", "length_ang": 2.453, "bond_order": 0.92, "charge": 0.24, "angle_from_the_leaving_atom": 111}, {"atoms": "Ge2–Ge4", "group": "GeH₃", "length_ang": 2.439, "bond_order": 0.94, "charge": 0.28, "angle_from_the_leaving_atom": 105}], "highest_filled_eV": -9.045, "lowest_empty_eV": 0.927}, "etchant_with_its_waters": {"molecules": "Cl⁻ + H₃O⁺ + 2 H₂O", "highest_filled_eV": -9.665}}, "mechanism": "associative: the centre takes a new group, and the bond breaks afterwards", "lowest_path_found": [{"point": "the reactants' complex", "molecules": "Ge₄H₁₀O₂ + Cl⁻ + H₃O⁺ + 2 H₂O", "free_energy_at_25_C_kJ_per_mol": {"ωB97M-V": 7.5, "PBE0-D3(BJ)": 3.9, "r²SCAN-D4": 6.2, "LC-ωPBE-D3(BJ)": 6.1, "ωB97M-V in C-PCM": 10.7}, "energy_without_thermal_terms_by_ωB97M-V_kJ_per_mol": -57.8, "centre": "Ge2", "centre's_charge": 0.88, "centre's_neighbours": [{"atoms": "Ge2–O5", "group": "O(Ge), which leaves", "length_ang": 1.844, "bond_order": 0.69, "charge": -0.89, "hydrogen_bonds_accepted": 1}, {"atoms": "Ge2–O1", "group": "OH", "length_ang": 1.83, "bond_order": 0.75, "charge": -0.84, "hydrogen_bonds_accepted": 1, "angle_from_the_leaving_atom": 103}, {"atoms": "Ge2–Ge3", "group": "GeH₃", "length_ang": 2.447, "bond_order": 0.94, "charge": 0.28, "angle_from_the_leaving_atom": 111}, {"atoms": "Ge2–Ge4", "group": "GeH₃", "length_ang": 2.446, "bond_order": 0.94, "charge": 0.28, "angle_from_the_leaving_atom": 104}]}, {"point": "saddle 1", "what": "Between the two ends of its descents, Ge2–Cl7 forms and H21 moves from O8 to O5.", "unstable_mode_per_cm": "503i", "that_mode_mostly_changes": ["O5–H21", "O8–H21"], "free_energy_at_25_C_kJ_per_mol": {"ωB97M-V": 18.0, "PBE0-D3(BJ)": 19.9, "r²SCAN-D4": 20.6, "LC-ωPBE-D3(BJ)": 20.5, "ωB97M-V in C-PCM": 11.7}, "energy_without_thermal_terms_by_ωB97M-V_kJ_per_mol": -38.6, "centre": "Ge2", "centre's_charge": 0.86, "centre's_neighbours": [{"atoms": "Ge2–O5", "group": "O(Ge), which leaves", "length_ang": 1.901, "bond_order": 0.58, "charge": -0.84, "hydrogen_bonds_accepted": 1}, {"atoms": "Ge2–O1", "group": "OH", "length_ang": 1.845, "bond_order": 0.7, "charge": -0.8, "hydrogen_bonds_accepted": 2, "angle_from_the_leaving_atom": 94}, {"atoms": "Ge2–Ge3", "group": "GeH₃", "length_ang": 2.441, "bond_order": 0.93, "charge": 0.28, "angle_from_the_leaving_atom": 103}, {"atoms": "Ge2–Ge4", "group": "GeH₃", "length_ang": 2.442, "bond_order": 0.93, "charge": 0.28, "angle_from_the_leaving_atom": 103}, {"atoms": "Ge2–Cl7", "group": "Cl", "length_ang": 2.984, "bond_order": 0.17, "charge": -0.79, "hydrogen_bonds_accepted": 1, "angle_from_the_leaving_atom": 168}], "other_changing_bonds": [{"atoms": "O5–H21", "length_ang": 1.242, "bond_order": 0.39}, {"atoms": "O8–H21", "length_ang": 1.175, "bond_order": 0.45}]}, {"point": "intermediate 1", "what": "an adduct", "molecules": "Ge₄H₁₁O₂Cl + 3 H₂O", "free_energy_at_25_C_kJ_per_mol": {"ωB97M-V": 4.6, "PBE0-D3(BJ)": 11.1, "r²SCAN-D4": 15.6, "LC-ωPBE-D3(BJ)": 10.9, "ωB97M-V in C-PCM": -0.2}, "energy_without_thermal_terms_by_ωB97M-V_kJ_per_mol": -57.8, "centre": "Ge2", "centre's_charge": 0.79, "centre's_neighbours": [{"atoms": "Ge2–O5", "group": "OH(Ge), which leaves", "length_ang": 2.06, "bond_order": 0.4, "charge": -0.79, "hydrogen_bonds_accepted": 0}, {"atoms": "Ge2–O1", "group": "OH", "length_ang": 1.841, "bond_order": 0.7, "charge": -0.82, "hydrogen_bonds_accepted": 1, "angle_from_the_leaving_atom": 86}, {"atoms": "Ge2–Ge3", "group": "GeH₃", "length_ang": 2.446, "bond_order": 0.93, "charge": 0.29, "angle_from_the_leaving_atom": 97}, {"atoms": "Ge2–Ge4", "group": "GeH₃", "length_ang": 2.444, "bond_order": 0.93, "charge": 0.29, "angle_from_the_leaving_atom": 95}, {"atoms": "Ge2–Cl7", "group": "Cl", "length_ang": 2.586, "bond_order": 0.41, "charge": -0.66, "hydrogen_bonds_accepted": 0, "angle_from_the_leaving_atom": 171}]}, {"point": "saddle 2", "what": "Between the two ends of its descents, Ge2–O5 breaks.", "unstable_mode_per_cm": "96i", "that_mode_mostly_changes": ["Ge2–O5"], "free_energy_at_25_C_kJ_per_mol": {"ωB97M-V": 1.5, "PBE0-D3(BJ)": 9.7, "r²SCAN-D4": 12.8, "LC-ωPBE-D3(BJ)": 7.3, "ωB97M-V in C-PCM": 3.5}, "energy_without_thermal_terms_by_ωB97M-V_kJ_per_mol": -53.5, "note": "By ωB97M-V, with the thermal terms, it lies under a neighbouring minimum, and so is no barrier from that side.", "centre": "Ge2", "centre's_charge": 0.75, "centre's_neighbours": [{"atoms": "Ge2–O5", "group": "OH(Ge), which leaves", "length_ang": 2.442, "bond_order": 0.18, "charge": -0.8, "hydrogen_bonds_accepted": 1}, {"atoms": "Ge2–O1", "group": "OH", "length_ang": 1.827, "bond_order": 0.74, "charge": -0.87, "hydrogen_bonds_accepted": 0, "angle_from_the_leaving_atom": 80}, {"atoms": "Ge2–Ge3", "group": "GeH₃", "length_ang": 2.444, "bond_order": 0.94, "charge": 0.3, "angle_from_the_leaving_atom": 86}, {"atoms": "Ge2–Ge4", "group": "GeH₃", "length_ang": 2.446, "bond_order": 0.93, "charge": 0.29, "angle_from_the_leaving_atom": 88}, {"atoms": "Ge2–Cl7", "group": "Cl", "length_ang": 2.37, "bond_order": 0.62, "charge": -0.52, "hydrogen_bonds_accepted": 0, "angle_from_the_leaving_atom": 175}]}, {"point": "the products' complex", "molecules": "Ge₃H₇OCl + GeH₄O + 3 H₂O", "free_energy_at_25_C_kJ_per_mol": {"ωB97M-V": -7.1, "PBE0-D3(BJ)": -7.6, "r²SCAN-D4": 1.4, "LC-ωPBE-D3(BJ)": -6.7, "ωB97M-V in C-PCM": -1.1}, "energy_without_thermal_terms_by_ωB97M-V_kJ_per_mol": -66.3, "centre": "Ge2", "centre's_charge": 0.72, "centre's_neighbours": [{"atoms": "Ge2–O5", "group": "OH(Ge), which leaves", "length_ang": 4.179, "bond_order": 0, "charge": -0.86, "hydrogen_bonds_accepted": 1}, {"atoms": "Ge2–O1", "group": "OH", "length_ang": 1.814, "bond_order": 0.78, "charge": -0.84, "hydrogen_bonds_accepted": 1}, {"atoms": "Ge2–Ge3", "group": "GeH₃", "length_ang": 2.448, "bond_order": 0.94, "charge": 0.3}, {"atoms": "Ge2–Ge4", "group": "GeH₃", "length_ang": 2.452, "bond_order": 0.93, "charge": 0.28}, {"atoms": "Ge2–Cl7", "group": "Cl", "length_ang": 2.263, "bond_order": 0.77, "charge": -0.43, "hydrogen_bonds_accepted": 0}]}], "barrier": {"at_25_C_kJ_per_mol": {"ωB97M-V": 18.0, "PBE0-D3(BJ)": 19.9, "r²SCAN-D4": 20.6, "LC-ωPBE-D3(BJ)": 20.5, "ωB97M-V in C-PCM": 11.7}, "range_over_the_methods_kJ_per_mol": 8.9, "that_range_as_percent_of_ωB97M-V's_barrier": 49, "by_ωB97M-V_it_runs": "from the separate reactants to saddle 1", "its_parts_by_ωB97M-V_kJ_per_mol": {"energy_in_a_vacuum": -86.0, "the_continuum": 47.4, "zero_point_energy": 2.5, "thermal_enthalpy": 1.3, "minus_T_times_entropy": 52.8}, "the_same_rise_by_the_structures'_B3LYP-D4_kJ_per_mol": 11.3}, "rates": [{"celsius": 25, "barrier_by_ωB97M-V_kJ_per_mol": 18.0, "log10_of_the_rate_per_second_with_1_mol_per_L_of_etchant_with_its_parts_together": {"ωB97M-V": 9.6, "PBE0-D3(BJ)": 9.3, "r²SCAN-D4": 9.2, "LC-ωPBE-D3(BJ)": 9.2, "ωB97M-V in C-PCM": 10.8}}, {"celsius": 80, "barrier_by_ωB97M-V_kJ_per_mol": 28.3, "log10_of_the_rate_per_second_with_1_mol_per_L_of_etchant_with_its_parts_together": {"ωB97M-V": 8.7, "PBE0-D3(BJ)": 8.4, "r²SCAN-D4": 8.3, "LC-ωPBE-D3(BJ)": 8.3, "ωB97M-V in C-PCM": 9.6}}], "net_reaction": {"about": "That bond's reaction with the neutral reagent, between separate molecules in the continuum with no explicit water, each at 1 mol/L but for water, which is pure. Against eight measured equilibria, ωB97M-V's net reactions are 28 kJ/mol (109%) too favourable for the four in which HF replaces a borate's OH, and 6 (47%) off on average for the rest.", "smiles": "Cl + [OH][Ge]([GeH3])([GeH3])[O][GeH3] >> [OH][GeH3] + [OH][Ge]([Cl])([GeH3])[GeH3]", "free_energy_at_25_C_kJ_per_mol": {"ωB97M-V": -53.4, "PBE0-D3(BJ)": -57.6, "r²SCAN-D4": -53.0, "LC-ωPBE-D3(BJ)": -48.7, "CCSD(T)": -51.7, "ωB97M-V in C-PCM": -45.6}, "energy_without_thermal_terms_by_ωB97M-V_kJ_per_mol": -52.3}, "other_saddles_or_held_points": {"about": "These are the structures' own B3LYP-D4 energies, with no thermal terms, above the reactants' complex. None is on the paths above.", "list": [{"between": ["the reactants' complex", "the products' complex"], "is_a_saddle": true, "energy_kJ_per_mol": 34.7, "changing_bonds_ang": ["Ge–O 1.94", "Ge–Cl 4.36"]}]}, "starts_in_the_search": 11182, "series": ["Ge–OGeH₃, with GeH₃ or OH on the centre, in which what changes is the number of OH groups on the centre", "Ge(GeH₃)₂(OH)–OGeH₃ with each etchant"], "structures_ang": {"the separate cluster": ["O 1.586 -0.625 1.327", "Ge 0.327 0.317 0.381", "Ge 1.008 0.355 -1.976", "Ge 0.019 2.385 1.636", "O -1.219 -0.607 0.584", "Ge -1.662 -2.216 -0.129", "H 1.967 -1.343 0.797", "H 1.579 -1.018 -2.381", "H -0.203 0.690 -2.867", "H 2.093 1.432 -2.166", "H 1.298 3.238 1.549", "H -0.282 2.057 3.111", "H -1.160 3.172 1.034", "H -3.175 -2.339 0.105", "H -0.875 -3.307 0.620", "H -1.300 -2.191 -1.625"], "the reactants' complex": ["O -1.571 0.596 -0.683", "Ge 0.160 1.173 -0.814", "Ge 0.783 0.735 -3.140", "Ge 0.412 3.380 0.210", "O 1.049 0.041 0.339", "Ge 2.032 -1.456 -0.055", "Cl -2.613 1.565 2.097", "O -1.263 -2.522 2.050", "O -1.680 -2.134 -0.581", "O -0.265 -0.234 2.494", "H -1.989 0.917 0.154", "H 0.041 -0.515 -3.645", "H 2.304 0.519 -3.229", "H 0.379 1.961 -3.976", "H -0.841 4.231 -0.062", "H 1.642 4.064 -0.418", "H 0.631 3.221 1.723", "H 3.477 -0.987 -0.279", "H 1.877 -2.343 1.186", "H 1.419 -2.077 -1.319", "H -0.614 -3.232 2.175", "H -0.661 -1.189 2.376", "H -1.412 -2.462 1.064", "H -0.906 -2.429 -1.085", "H -1.655 -1.144 -0.645", "H -1.050 0.405 2.418", "H 0.315 -0.084 1.644"], "saddle 1": ["O -0.644 -1.489 0.310", "Ge 0.387 -0.448 -0.811", "Ge -0.818 0.148 -2.848", "Ge 2.764 -0.973 -0.617", "O 0.204 1.109 0.264", "Ge 0.955 2.744 -0.131", "Cl 0.322 -3.158 -2.059", "O -1.152 0.978 2.260", "O -3.049 -0.386 1.005", "O -0.047 -1.325 2.973", "H -0.645 -2.370 -0.118", "H -1.118 1.662 -2.826", "H -2.144 -0.632 -2.890", "H 0.030 -0.185 -4.087", "H 3.485 0.219 0.048", "H 2.930 -2.224 0.264", "H 3.368 -1.222 -2.008", "H -0.220 3.718 -0.269", "H 1.875 3.074 1.052", "H 1.715 2.522 -1.443", "H -0.488 1.068 1.295", "H -0.731 0.198 2.728", "H -2.005 0.600 1.889", "H -2.277 -0.873 0.624", "H -3.458 0.073 0.255", "H -0.150 -1.535 2.012", "H 0.910 -1.292 3.128"], "intermediate 1": ["O 0.519 -1.549 0.874", "Ge 0.761 -0.853 -0.813", "Ge -1.242 -0.449 -2.156", "Ge 3.080 -0.770 -1.581", "O 0.812 0.981 0.124", "Ge 1.798 1.359 1.654", "Cl 0.675 -3.315 -1.600", "O -1.312 2.499 0.197", "O -3.227 0.715 0.876", "O -1.594 -0.813 2.402", "H 0.534 -2.518 0.802", "H -1.568 1.051 -2.262", "H -2.420 -1.198 -1.507", "H -0.975 -1.014 -3.561", "H 3.676 0.638 -1.383", "H 3.904 -1.801 -0.790", "H 3.095 -1.130 -3.077", "H 2.152 2.845 1.525", "H 0.889 1.055 2.848", "H 3.002 0.425 1.533", "H -0.032 1.542 0.093", "H -2.065 1.885 0.412", "H -1.514 2.846 -0.686", "H -3.460 0.199 0.089", "H -2.671 0.101 1.425", "H -0.824 -1.094 1.842", "H -1.990 -1.638 2.719"], "saddle 2": ["O 1.191 0.879 -1.342", "Ge 0.780 -0.901 -1.297", "Ge -1.428 -1.354 -2.243", "Ge 2.204 -2.205 0.205", "O -0.431 -0.141 0.682", "Ge -1.377 -1.268 1.788", "Cl 1.982 -1.456 -3.264", "O -1.866 1.921 -0.417", "O 1.170 1.554 2.015", "O -0.066 3.647 0.752", "H 2.064 1.008 -1.743", "H -1.386 -2.750 -2.890", "H -2.538 -1.298 -1.182", "H -1.676 -0.287 -3.325", "H 1.778 -2.048 1.674", "H 3.645 -1.696 0.016", "H 2.122 -3.685 -0.212", "H -2.832 -0.782 1.738", "H -1.205 -2.665 1.182", "H -0.748 -1.135 3.180", "H 0.201 0.433 1.198", "H -1.749 1.880 -1.378", "H -1.403 1.118 -0.072", "H 0.798 2.376 1.604", "H 2.080 1.497 1.685", "H -0.545 4.246 1.344", "H -0.765 3.111 0.300"], "the products' complex": ["O 1.127 1.530 -0.736", "Ge 1.393 0.946 0.960", "Ge -0.221 2.126 2.373", "Ge 1.853 -1.461 1.036", "O -1.965 -0.738 -0.870", "Ge -2.356 -1.220 0.841", "Cl 3.386 1.870 1.506", "O -0.189 -2.014 -2.438", "O -1.501 1.925 -1.291", "O 1.935 -0.315 -2.528", "H 1.460 0.879 -1.414", "H -1.618 2.059 1.737", "H -0.233 1.453 3.756", "H 0.240 3.590 2.501", "H 0.779 -2.242 0.268", "H 1.861 -1.882 2.516", "H 3.241 -1.698 0.415", "H -3.658 -0.505 1.245", "H -2.526 -2.742 0.751", "H -1.193 -0.824 1.763", "H -1.853 0.240 -0.986", "H 0.109 -2.793 -1.943", "H -0.843 -1.568 -1.835", "H -1.860 2.444 -0.556", "H -0.530 1.856 -1.096", "H 1.169 -0.948 -2.541", "H 1.995 0.032 -3.431"]}, "run_times": ["search by a learned potential (OrbMol-v2) plus a model of solvation (27 atoms): 710 s on 32 vCPUs (AMD EPYC).", "convergence of saddles, with the descents to their ends, by B3LYP-D4 in C-PCM water, in PySCF, 3 runs (27 atoms): 1,190 to 1,723 s each on 16 vCPUs (AMD EPYC).", "relaxation of the lowest candidates by B3LYP-D4 in C-PCM water, in PySCF, 4 runs (27 atoms): 196 to 875 s each on 16 vCPUs (AMD EPYC).", "vibrations by B3LYP-D4 in C-PCM water, in PySCF, 5 runs (27 atoms): 774 to 1,156 s each on 32 vCPUs (AMD EPYC).", "def2-TZVPD single points in PySCF, in four functionals in SMD water, and in ωB97M-V also in C-PCM and a vacuum, 8 runs (27 atoms): 624 to 1,517 s each on 8 vCPUs (AMD EPYC, Intel Xeon).", "search by a learned potential (OrbMol-v2) plus a model of solvation, 3 runs (11 to 16 atoms): 18 to 124 s each on 16 vCPUs (AMD EPYC, Intel Xeon).", "relaxation of the lowest candidates by B3LYP-D4 in C-PCM water, in PySCF (16 atoms): 295 s on 8 vCPUs (AMD EPYC).", "vibrations by B3LYP-D4 in C-PCM water, in PySCF, 2 runs (12 to 16 atoms): 143 to 342 s each on 16 vCPUs (AMD EPYC).", "relaxation of the lowest candidates by B3LYP-D4 in C-PCM water, in PySCF, 4 runs (2 to 12 atoms): 16 to 324 s each on 4 vCPUs (AMD EPYC, Intel Xeon).", "vibrations by B3LYP-D4 in C-PCM water, in PySCF, 3 runs (2 to 11 atoms): 7 to 170 s each on 4 vCPUs (AMD EPYC).", "search by a learned potential (OrbMol-v2) plus a model of solvation, 2 runs (2 to 6 atoms): 9 to 14 s each on 4 vCPUs (AMD EPYC).", "def2-TZVPD single points in PySCF, in four functionals in SMD water, and in ωB97M-V also in C-PCM and a vacuum, 5 runs (2 to 16 atoms): 9 to 403 s each on 4 vCPUs (AMD EPYC)."]}